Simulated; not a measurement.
{"formula": "CdSiN2", "space_group": "Pna2_1", "property": "Seebeck coefficient against doping and temperature", "of": {"carriers": "holes"}, "method": {"name": "Boltzmann equation at a constant relaxation time, on HSE06's bands with spin–orbit coupling, as our own script fitted them to its levels and r²SCAN's", "program": "The DFT code and BoltzTraP2 26.3.1", "known_error": "In our only tests with gaps over 1 eV in r²SCAN, on three oxides and TiCoSb, whose gaps reach 2.2 eV, it fell short of all 14 measured coefficients, typically by a third."}, "notes": ["BoltzTraP2 interpolated the bands from 299 k-points that symmetry leaves distinct, and misses further points near the edges by about 2 meV.", "Each mass is that of one parabolic band with as many holes and the same conductivity or Seebeck coefficient.", "The values without an axis are for grains of all orientations side by side.", "While one sign of carrier conducts, the coefficient depends on how the relaxation time changes with energy, and not on its length. The second set of values has scattering in proportion to the density of states, which in doped crystals missed measurements by more, nearly always falling short, and sometimes had the wrong sign.", "Doping only moves the Fermi level in the static crystal's bands, which is crude at 10²¹ per cm³. Phonon drag and polarons are left out, and whether the crystal can be so doped or so heated isn't calculated.", "The remaining notes are on the crystal's structure and ground state.", "The gap in r²SCAN is typically 20 to 30% too narrow, by our tests."], "caution": "Some of these results are doubtful; see the notes after them.", "structure": {"cell": {"a": 5.379, "b": 6.714, "c": 5.25}, "sites": [["Cd", "4a", 0.0756, 0.1241, 0], ["Si", "4a", 0.0628, 0.6248, 0.0036], ["N", "4a", 0.0375, 0.5801, 0.3303], ["N", "4a", 0.1244, 0.1696, 0.4274]], "relaxed_in": "r²SCAN", "starting_structure": "a calculated one from the Alexandria database"}, "values": {"net_doping_per_cm3": [1e+18, 1e+19, 1e+20, 1e+21], "seebeck_coefficient_microvolt_per_K": {"300 K": [598, 401, 212, 74], "600 K": [697, 499, 304, 132], "900 K": [751, 553, 356, 171]}, "seebeck_coefficient_with_scattering_by_density_of_states_microvolt_per_K": {"300 K": [537, 340, 158, 34], "600 K": [630, 432, 239, 74], "900 K": [684, 486, 290, 110]}, "seebeck_coefficient_by_axis_microvolt_per_K": {"a": {"300 K": [586, 389, 200, 66], "600 K": [684, 486, 291, 124], "900 K": [746, 547, 351, 172]}, "b": {"300 K": [599, 402, 212, 72], "600 K": [692, 493, 298, 119], "900 K": [738, 540, 343, 153]}, "c": {"300 K": [601, 404, 214, 77], "600 K": [701, 503, 308, 138], "900 K": [756, 558, 361, 176]}}, "conductivity_over_relaxation_time_1e18_per_ohm_m_s": {"300 K": [0.026, 0.26, 2.6, 23], "600 K": [0.024, 0.24, 2.4, 22], "900 K": [0.021, 0.21, 2.1, 19]}, "conductivity_over_relaxation_time_by_axis_1e18_per_ohm_m_s": {"a": {"300 K": [0.012, 0.12, 1.2, 9.1], "600 K": [0.01, 0.1, 0.99, 8.3], "900 K": [0.0085, 0.085, 0.84, 7.4]}, "b": {"300 K": [0.017, 0.17, 1.7, 15], "600 K": [0.015, 0.15, 1.5, 13], "900 K": [0.013, 0.13, 1.3, 11]}, "c": {"300 K": [0.049, 0.49, 4.9, 45], "600 K": [0.046, 0.46, 4.6, 43], "900 K": [0.042, 0.42, 4.2, 39]}}, "fermi_level_below_the_valence_band_top_eV": {"300 K": [-0.11, -0.05, 0.02, 0.15], "600 K": [-0.28, -0.17, -0.04, 0.13], "900 K": [-0.48, -0.31, -0.12, 0.09]}, "conductivity_mass_in_electron_masses": {"300 K": [1.1, 1.1, 1.1, 1.2], "600 K": [1.2, 1.2, 1.2, 1.3], "900 K": [1.3, 1.3, 1.3, 1.5]}, "seebeck_mass_in_electron_masses": {"300 K": [2.3, 2.3, 2.3, 2.6], "600 K": [2.4, 2.4, 2.4, 2.6], "900 K": [2.5, 2.5, 2.5, 2.5]}, "highest_power_factor_over_relaxation_time_1e10_W_per_m_K2_s": {"300 K": 14, "600 K": 38, "900 K": 56}, "doping_at_that_power_factor_per_cm3": {"300 K": 4e+20, "600 K": 9e+20, "900 K": 1e+21}, "seebeck_coefficient_at_that_power_factor_microvolt_per_K": {"300 K": 122, "600 K": 139, "900 K": 171}, "gap_of_these_bands_eV": 2.81}, "ground_state": {"method": "r²SCAN", "program": "dft", "energy_above_hull_meV_per_atom": 17, "magnetic_order": "none"}, "notes_on_the_results": {"notes": ["The bands are r²SCAN's, corrected by a fit to HSE06's own levels at 40 k-points. Near the edges the fit misses a point that is left out of it by about 2 meV, on average.", "The bands have a gap of 2.81 eV, against a gap of 1.98 eV in r²SCAN with spin–orbit coupling.", "Within 0.3 eV of their top, the valence bands have maxima at the zone-boundary point k = (0, 0.5, 0.5) (one valley, shared by 2 bands). Here k is in the reciprocal axes of the conventional cell. Valleys with a barrier of under 15 meV between them count as one.", "The highest power factor is sought among the dopings of 10¹⁷ to 10²¹ per cm³ that give the coefficient the carriers' own sign, and leave the Fermi level within 0.5 eV of the gap. At 900 K it is still rising at one of those limits.", "The remaining notes are on the crystal's structure and ground state.", "Learned potentials relaxed some other structures of this formula and put them higher, and DFT didn't calculate them, so one may still be lower."]}, "run_times": {"this_property": ["r²SCAN+SOC single point with band energies, 8 runs (16 atoms, 54 k-points): from 13 s (bands at 9 k-points) to 32 s (bands at 75 k-points) on 16 vCPUs (AMD EPYC), summing to 3.1 min.", "Gaussian-process model of a hybrid's correction to the bands, 3 runs: 2 to 3 s each on 4 vCPUs (AMD EPYC), summing to 7 s.", "HSE06+SOC single point with band energies, 2 runs (16 atoms, 24 k-points, light settings): 2.9 min (bands at 12 k-points) and 3.1 min (bands at 18 k-points) on 16 vCPUs (AMD EPYC).", "BoltzTraP2, band interpolation and Boltzmann transport (16 atoms, 14 bands, 299 irreducible k-points): 6 s on 4 vCPUs (AMD EPYC).", "BoltzTraP2, band interpolation and search for valleys (16 atoms, 14 bands, 299 irreducible k-points): 4 s on 4 vCPUs (AMD EPYC).", "Together these used 2.4 vCPU-hours."]}}